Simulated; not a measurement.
{"series": "added X (15.7 per nm², or 1 for each (1×1) cell of the unreconstructed face), on bare Ir(111)", "what_changes": "the halogen X", "about": "These values are gathered from the members' own records, and the series may have further members that aren't given here. A pair of members is compared in the methods that have both. The methods disagree on it if two put it in opposite orders, each by more than any stated margin, and it's otherwise too close to tell if one is within that margin. Signs are counted likewise. A percentage is null where the mean size is within the margin. Agreement between methods doesn't show that they're right.", "quantities": [{"quantity": "the mean energy of 1/2 X₂(g) → X(surface), in eV", "methods_and_checks": ["r²SCAN+rVV10, on the lowest structures that a search on learned potentials and DFT's relaxations found. A mean or a change counts from the starting surface. RPBE and rev-vdW-DF2 are single points on the r²SCAN+rVV10 structures and lattice, and of those only rev-vdW-DF2 has dispersion. The cell keeps the untreated lattice, so a modified layer can be strained. Energies have no zero-point, thermal or spin–orbit terms, and none is a barrier. Against measurements, r²SCAN+rVV10 overbound atoms on metals by a mean 12% of their bonds (28% for halogens), where RPBE erred by 5%, and its shifts of levels were off by 38%. Both missed our marks."], "members": [{"member": "F", "note": "The added atoms lie on the surface, and break none of its back bonds.", "r²SCAN+rVV10": -2.62, "RPBE": -2.03, "rev-vdW-DF2": -2.4}, {"member": "Cl", "note": "Back bonds broken in the cell: 17. Added atoms that lie beneath a neighbour: 5. Atoms other than H, N, O, S and halogens that lie over 1.2 Å from the starting places that they best match: 2 Ir (up to 5.6 Å; 2 lifted by over 1.5 Å, and at most 3.6).", "r²SCAN+rVV10": -1.25, "RPBE": -0.67, "rev-vdW-DF2": -1.07}, {"member": "Br", "note": "Back bonds broken in the cell: 17. Added atoms that lie beneath a neighbour: 5. Atoms other than H, N, O, S and halogens that lie over 1.2 Å from the starting places that they best match: 2 Ir (up to 5.8 Å; 2 lifted by over 1.5 Å, and at most 3.8).", "r²SCAN+rVV10": -1.09, "RPBE": -0.44, "rev-vdW-DF2": -0.92}], "agreement": {"margin": 0.03, "all methods": {"on_each_member's_sign": {"agree": 3, "disagree": 0}, "on_each_pair's_order": {"agree": 3, "disagree": 0}}, "RPBE against r²SCAN+rVV10": {"on_each_member's_sign": {"agree": 3, "disagree": 0}, "on_each_pair's_order": {"agree": 3, "disagree": 0}, "mean_difference": 0.607, "mean_absolute_difference_as_percent_of_the_mean_size": 36.7, "mean_absolute_difference_in_changes_between_members_as_percent_of_their_mean_size": 4.6}, "rev-vdW-DF2 against r²SCAN+rVV10": {"on_each_member's_sign": {"agree": 3, "disagree": 0}, "on_each_pair's_order": {"agree": 3, "disagree": 0}, "mean_difference": 0.19, "mean_absolute_difference_as_percent_of_the_mean_size": 11.5, "mean_absolute_difference_in_changes_between_members_as_percent_of_their_mean_size": 3.3}}}, {"quantity": "the change of the work function, in eV", "methods_and_checks": [{"for": ["F"], "about": "r²SCAN+rVV10, on the lowest structures that a search on learned potentials and DFT's relaxations found. A mean or a change counts from the starting surface. RPBE and rev-vdW-DF2 are single points on the r²SCAN+rVV10 structures and lattice, and of those only rev-vdW-DF2 has dispersion. The cell keeps the untreated lattice, so a modified layer can be strained. Energies have no zero-point, thermal or spin–orbit terms, and none is a barrier. Against measurements, r²SCAN+rVV10 overbound atoms on metals by a mean 12% of their bonds (28% for halogens), where RPBE erred by 5%, and its shifts of levels were off by 38%. Both missed our marks."}, {"for": ["Cl", "Br"], "about": "r²SCAN+rVV10, on the lowest structures that a search on learned potentials and DFT's relaxations found. A mean or a change counts from the starting surface. RPBE and rev-vdW-DF2 are single points on the r²SCAN+rVV10 structures and lattice, and of those only rev-vdW-DF2 has dispersion. The cell keeps the untreated lattice, so a modified layer can be strained. Energies have no zero-point, thermal or spin–orbit terms, and none is a barrier. Against measurements, r²SCAN+rVV10 overbound atoms on metals by a mean 12% of their bonds (28% for halogens), where RPBE erred by 5%, and its shifts of levels were off by 38%. Both missed our marks. A rebuilt layer's shift of levels depends on the structure that its search ended in, which all the methods share. In 76 such layers a second search moved it by a mean 22% (0.24 eV) in r²SCAN+rVV10, and by up to 2 eV, with a change of sign. It moved 78 plain overlayers' shifts by a mean 4%, and seven of those by 0.05 to 0.5 eV."}], "members": [{"member": "F", "r²SCAN+rVV10": 3.25, "RPBE": 2.93, "rev-vdW-DF2": 2.91}, {"member": "Cl", "r²SCAN+rVV10": 1.65, "RPBE": 1.54, "rev-vdW-DF2": 1.36}, {"member": "Br", "r²SCAN+rVV10": 1.01, "RPBE": 0.89, "rev-vdW-DF2": 0.71}], "agreement": {"margin": 0.03, "all methods": {"on_each_member's_sign": {"agree": 3, "disagree": 0}, "on_each_pair's_order": {"agree": 3, "disagree": 0}}, "RPBE against r²SCAN+rVV10": {"on_each_member's_sign": {"agree": 3, "disagree": 0}, "on_each_pair's_order": {"agree": 3, "disagree": 0}, "mean_difference": -0.183, "mean_absolute_difference_as_percent_of_the_mean_size": 9.3, "mean_absolute_difference_in_changes_between_members_as_percent_of_their_mean_size": 9.4}, "rev-vdW-DF2 against r²SCAN+rVV10": {"on_each_member's_sign": {"agree": 3, "disagree": 0}, "on_each_pair's_order": {"agree": 3, "disagree": 0}, "mean_difference": -0.31, "mean_absolute_difference_as_percent_of_the_mean_size": 15.7, "mean_absolute_difference_in_changes_between_members_as_percent_of_their_mean_size": 2.2}}}, {"quantity": "the energy to take off IrX₂(g), in eV", "methods_and_checks": ["r²SCAN+rVV10. Each value is one local removal from the lowest structure that a search found, with ligands from within 5 Å. What stays behind was only relaxed, so a value is an upper bound, and can jump by several eV between members with the atom that was within reach and how well its hole heals. All the methods share those structures, so their agreement doesn't make such a jump a trend in etching. None has been checked against a measurement. RPBE and rev-vdW-DF2 are single points on the r²SCAN+rVV10 structures and lattice, and of those only rev-vdW-DF2 has dispersion. The cell keeps the untreated lattice, so a modified layer can be strained. Energies have no zero-point, thermal or spin–orbit terms, and none is a barrier."], "members": [{"member": "Cl", "note": "Bonds cut: 4 Ir–Cl. It had 2 of its 2 ligands already.", "r²SCAN+rVV10": 3.32, "RPBE": 1.84, "rev-vdW-DF2": 3.37}, {"member": "Br", "note": "Bonds cut: 4 Ir–Br. It had 2 of its 2 ligands already.", "r²SCAN+rVV10": 3.69, "RPBE": 1.87, "rev-vdW-DF2": 3.65}], "agreement": {"margin": 0.03, "all methods": {"on_each_member's_sign": {"agree": 2, "disagree": 0}, "on_each_pair's_order": {"agree": 0, "disagree": 0, "too_close_to_tell": 1}}, "RPBE against r²SCAN+rVV10": {"on_each_member's_sign": {"agree": 2, "disagree": 0}, "on_each_pair's_order": {"agree": 0, "disagree": 0, "too_close_to_tell": 1}, "mean_difference": -1.65, "mean_absolute_difference_as_percent_of_the_mean_size": 47.1, "mean_absolute_difference_in_changes_between_members_as_percent_of_their_mean_size": 91.9}, "rev-vdW-DF2 against r²SCAN+rVV10": {"on_each_member's_sign": {"agree": 2, "disagree": 0}, "on_each_pair's_order": {"agree": 1, "disagree": 0}, "mean_difference": 0.005, "mean_absolute_difference_as_percent_of_the_mean_size": 1.3, "mean_absolute_difference_in_changes_between_members_as_percent_of_their_mean_size": 24.3}}}, {"quantity": "the energy to take off IrX₃(g), in eV", "methods_and_checks": ["r²SCAN+rVV10. Each value is one local removal from the lowest structure that a search found, with ligands from within 5 Å. What stays behind was only relaxed, so a value is an upper bound, and can jump by several eV between members with the atom that was within reach and how well its hole heals. All the methods share those structures, so their agreement doesn't make such a jump a trend in etching. None has been checked against a measurement. RPBE and rev-vdW-DF2 are single points on the r²SCAN+rVV10 structures and lattice, and of those only rev-vdW-DF2 has dispersion. The cell keeps the untreated lattice, so a modified layer can be strained. Energies have no zero-point, thermal or spin–orbit terms, and none is a barrier."], "members": [{"member": "Cl", "note": "Bonds cut: 4 Ir–Cl. It had 3 of its 3 ligands already. Its own record lists a doubt.", "r²SCAN+rVV10": 3.69, "RPBE": 1.32, "rev-vdW-DF2": 3.41}, {"member": "Br", "note": "Bonds cut: 4 Ir–Br. It had 3 of its 3 ligands already.", "r²SCAN+rVV10": 3.84, "RPBE": 1.12, "rev-vdW-DF2": 3.51}], "agreement": {"margin": 0.03, "all methods": {"on_each_member's_sign": {"agree": 2, "disagree": 0}, "on_each_pair's_order": {"agree": 0, "disagree": 1}}, "RPBE against r²SCAN+rVV10": {"on_each_member's_sign": {"agree": 2, "disagree": 0}, "on_each_pair's_order": {"agree": 0, "disagree": 1}, "mean_difference": -2.54, "mean_absolute_difference_as_percent_of_the_mean_size": 67.6, "mean_absolute_difference_in_changes_between_members_as_percent_of_their_mean_size": 233.3}, "rev-vdW-DF2 against r²SCAN+rVV10": {"on_each_member's_sign": {"agree": 2, "disagree": 0}, "on_each_pair's_order": {"agree": 1, "disagree": 0}, "mean_difference": -0.305, "mean_absolute_difference_as_percent_of_the_mean_size": 8.1, "mean_absolute_difference_in_changes_between_members_as_percent_of_their_mean_size": 33.3}}}]}